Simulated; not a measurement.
{"formula": "Tl3Nd2YTe6", "space_group": "C2/m", "property": "orbital make-up of the electronic states", "method": {"name": "r²SCAN+rVV10, with Löwdin's projections of the states", "program": "our DFT code", "known_error": "In our tests on 61 crystals, our DFT code and VASP agreed within 0.05 eV on a centre and 1 point on a share nine times in ten, but another choice of orbitals often changes a share by 10 to 60% of itself, and typically moves a centre by 0.1 eV, or by 0.3 for an early metal's d and 0.7 for a metal's p."}, "notes": ["Our DFT code projects the states on free atoms' orbitals, made orthogonal by Löwdin's method, and our own script averages over energy, so counts and shares are approximate.", "A shell's centre is the mean energy of the middle 80% of its filled states, over all its element's atoms, and its marks are the means around their 10% and 90% points. Its count includes its share of the bonds, so a formally empty shell has one too.", "Energies are from the valence-band top, and states are counted down to −17 eV. A shell may have gaps between its marks, so its centre is a mean and needn't be a level. Weight in a distant band can pull a mark far out, and the centre too.", "The shares of the highest filled and the lowest empty state are means over any states that are degenerate with them. Those within 0.3 eV can differ, since a flatter band nearby can outweigh that state.", "The rest of the states lies in shells that aren't named, such as most elements' outer s, or in no orbital, as between the atoms. Most metals' empty p shells aren't projected on, so their neighbours' counts and shares take in part of that weight.", "The d shells of Nd and Y are wide enough to take in part of the neighbours' states, so their weight in the filled states can be too high.", "These states are calculated without spin–orbit coupling, which would split Te 5p and Tl 6p.", "The remaining notes are on the crystal's structure and ground state.", "Nd is calculated as trivalent, with its 4f electrons held in the core, so their moment and levels are left out. Its PAW file is pslibrary's, regenerated with an added f projector that was set by agreement with VASP.", "Without spin–orbit coupling, a narrow gap in r²SCAN+rVV10 of a compound of Sb, Te, Hg or Tl can be too wide as well as too narrow.", "With spin–orbit coupling a gap in r²SCAN+rVV10 is usually too narrow, so it needn't be nearer the real one than the gap without.", "The ground state's values with spin–orbit coupling are our DFT code's without it, plus the changes that VASP finds in r²SCAN, since our DFT code can't add it with our PAW files that hold 4f electrons in the core."], "caution": "The crystal's structure or ground state is in some doubt; see the notes after the results.", "values": {"filled_shells": {"Tl 6s": {"electrons_per_atom": 1.9, "centre_eV": -5.33, "lower_mark_eV": -6.4, "upper_mark_eV": -1.7}, "Tl 6p": {"electrons_per_atom": 1.0, "centre_eV": null, "lower_mark_eV": null, "upper_mark_eV": -2.1}, "Nd 5d": {"electrons_per_atom": 1.9, "centre_eV": null, "lower_mark_eV": null, "upper_mark_eV": -1.7}, "Y 4d": {"electrons_per_atom": 1.8, "centre_eV": null, "lower_mark_eV": null, "upper_mark_eV": -1.7}, "Te 5s": {"electrons_per_atom": 1.7, "centre_eV": -11.12, "lower_mark_eV": -11.8, "upper_mark_eV": -10.0}, "Te 5p": {"electrons_per_atom": 4.5, "centre_eV": -2.6, "lower_mark_eV": -4.3, "upper_mark_eV": -1.5}}, "shares_within_0.3_eV_of_the_valence_band_top_percent": {"Te 5p": 72, "Tl 6s": 22, "Tl 6p": 2, "Nd 5d": 1, "Te 5s": 1, "Y 4d": 1, "the rest": 1}, "shares_within_0.3_eV_of_the_conduction_band_bottom_percent": {"Nd 5d": 59, "Y 4d": 22, "Te 5p": 10, "Tl 6p": 1, "Te 5s": 1, "the rest": 8}, "shares_of_the_highest_filled_state_percent": {"Te 5p": 75, "Tl 6s": 24, "Te 5s": 1, "the rest": 1}, "shares_of_the_lowest_empty_state_percent": {"Nd 5d": 57, "Y 4d": 23, "Te 5p": 9, "Te 5s": 1, "the rest": 9}}, "structure": {"cell": {"a": 7.78, "b": 13.473, "c": 8.485, "beta": 107.79}, "sites": [["Tl", "2a", 0, 0, 0], ["Tl", "4g", 0, 0.3309, 0], ["Nd", "4h", 0, 0.1663, 0.5], ["Y", "2d", 0, 0.5, 0.5], ["Te", "4i", 0.2481, 0, 0.7225], ["Te", "8j", 0.2363, 0.3369, 0.7201]], "relaxed_in": "r²SCAN+rVV10", "starting_structure": "a calculated one from the Alexandria database"}, "ground_state": {"method": "r²SCAN+rVV10", "program": "our DFT code", "energy_above_hull_meV_per_atom": 2, "magnetic_order_without_4f_moments": "none"}, "notes_on_the_results": {"notes": ["Part of Tl 6p lies far down, among the s bands, which pull its lower mark down to −11.2 eV, and can pull its centre too, which comes out at −4.54 eV, so neither is given as a value.", "Part of Nd 5d lies far down, among the s bands, which pull its lower mark down to −9.0 eV, and can pull its centre too, which comes out at −3.10 eV, so neither is given as a value.", "Part of Y 4d lies far down, among the s bands, which pull its lower mark down to −9.3 eV, and can pull its centre too, which comes out at −3.10 eV, so neither is given as a value.", "The remaining notes are on the crystal's structure and ground state.", "The ground state's band edges weren't searched for again with spin–orbit coupling, so its gap with that may be too wide."]}, "run_times": {"this_property": ["Our DFT code, r²SCAN+rVV10 single point with density of states (12 atoms, 100 k-points, 567-point k-mesh for the density of states): 94 s on 16 vCPUs (Intel Xeon)."]}}